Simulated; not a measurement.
{"formula": "Mn3Cr2O8", "space_group": "C2/m", "property": "effective masses", "method": {"name": "r²SCAN+U without spin–orbit coupling or phonons, as the bare bands' conductivity masses, averaged over each edge's carriers at 300 K", "program": "The DFT code and BoltzTraP2 26.3.1"}, "notes": ["A carrier's mass is the harmonic mean over directions.", "The distance to the next band is the least at one k-point, among the states within 0.1 eV of the edge.", "The masses are averaged over magnetic domains.", "The moments are held in their order, which a real crystal may have lost at 300 K. Another order, even of nearly the same energy, can halve or double a heavy mass.", "These masses can depend strongly on the U, and with the same U two codes differed by a quarter in one of our tests. Real carriers in such a crystal may hop as small polarons, which are left out.", "The remaining notes are on the crystal's structure and ground state.", "In our tests on oxides, the gap in r²SCAN with a U missed measured ones by 0.5 eV on average, and was about as often too wide as too narrow.", "r²SCAN+U can choose the wrong magnetic order, or give one to a crystal that really has none."], "caution": "Some of these results are doubtful; see the notes after them.", "structure": {"cell": {"a": 9.319, "b": 5.73, "c": 5.111, "beta": 85.35}, "sites": [["Mn", "2a", 0, 0, 0], ["Mn", "4h", 0, 0.256, 0.5], ["Cr", "4i", 0.2772, 0, 0.9873], ["O", "4i", 0.1025, 0, 0.3048], ["O", "4i", 0.3957, 0, 0.6685], ["O", "8j", 0.1351, 0.2254, 0.857]], "relaxed_in": "r²SCAN+U (U = 1.7 eV on Mn and 1 eV on Cr)", "starting_structure": "a calculated one from the Open Quantum Materials Database"}, "values": {"electron_mass_mₑ": 3.7, "electron_masses_by_direction_mₑ": {"along b": 2.3, "at 17° from [10−1]": 3.2, "at 16° from [101]": 18}, "electron_density_of_states_mass_mₑ": 6.7, "effective_density_of_conduction_states_at_300_K_per_cm3": 4.3e+20, "distance_to_the_next_conduction_band_of_its_spin_eV": 0.01, "hole_mass_mₑ": 3.3, "hole_masses_by_direction_mₑ": {"at 11° from [101]": 2.5, "along b": 2.8, "at 22° from [10−1]": 6.2}, "hole_density_of_states_mass_mₑ": 4.5, "effective_density_of_valence_states_at_300_K_per_cm3": 2.4e+20, "distance_to_the_next_valence_band_of_its_spin_eV": 0.06}, "ground_state": {"method": "r²SCAN+U", "program": "dft", "energy_above_hull_meV_per_atom": 56, "magnetic_order": "antiferromagnetic"}, "notes_on_the_results": {"notes": ["The gap of these bands, 1.47 eV, is well under HSE06's, 2.88, but HSE06 can overstate the gaps of such compounds, so either may be the nearer.", "The magnetic cell is twice as large as the crystal's primitive cell. That folds the bands, so the next band can be the same one, brought from another wavevector.", "The remaining notes are on the crystal's structure and ground state.", "In its magnetic order, a distortion strains the crystal by up to 0.3% and shifts atoms by up to 0.02 Å, which is averaged out in the structure that is given."], "on_the_method": {"known_error": "We have no test on magnets or on bands as narrow as its electrons' and holes', whose masses depend strongly on the functional and the U, and whose real carriers often hop as small polarons."}}, "run_times": {"this_property": ["r²SCAN+U single point with band energies, 6 runs (26 atoms, 168 k-points, spin-polarised): from 30 s (bands at 2 k-points) to 97 s (bands at 320 k-points) on 16 vCPUs (AMD EPYC), summing to 6.7 min.", "BoltzTraP2, band interpolation and Boltzmann transport (26 atoms, 16 bands, 469 irreducible k-points): 14 s on 4 vCPUs (AMD EPYC).", "Together these used 1.8 vCPU-hours."]}}